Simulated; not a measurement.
{"formula": "C7H14Cl2N4O2Zn", "space_group": "P-1", "property": "refractive index and optical absorption", "method": {"name": "r²SCAN+rVV10 by independent particles, moved to HSE06's gap, without excitons, local fields, phonons or spin–orbit coupling", "program": "dft", "known_error": "In our tests on three crystals of molecules or rare-gas atoms the refractive index was 6 to 9% too high, partly because their relaxed cells are denser than the measured ones."}, "notes": ["Local fields, which are strong in a molecule or a molecular ion, would lower the index most along its bonds, and can halve the birefringence, though they hardly changed a carbonate's.", "The onsets rest on HSE06's gap, which is too narrow in such crystals, and leave out excitons, which lower a real edge and so take back much of that error, or reverse it. In our two tests, that gap lay 0.3 and 0.4 eV above the measured edge of absorption.", "Coordinates of k are in the reciprocal axes of the conventional cell.", "The remaining notes are on the crystal's structure and ground state.", "In a crystal of molecules, the gap in r²SCAN+rVV10 was typically 35 to 45% narrower than by G₀W₀ in our tests."], "structure": {"cell": {"a": 7.525, "b": 7.642, "c": 10.451, "alpha": 90.04, "beta": 90.79, "gamma": 90.58}, "sites": [["Zn", "2i", 0.2272, 0.1885, 0.3946], ["C", "2i", 0.1873, 0.3035, 0.8577], ["C", "2i", 0.2291, 0.1811, 0.9684], ["C", "2i", 0.3241, 0.2714, 0.6454], ["C", "2i", 0.3404, 0.7909, 0.7271], ["C", "2i", 0.3655, 0.7268, 0.5941], ["C", "2i", 0.4656, 0.7724, 0.0562], ["C", "2i", 0.4948, 0.6446, 0.1651], ["O", "2i", 0.3909, 0.2299, 0.0311], ["O", "2i", 0.478, 0.3068, 0.5846], ["N", "2i", 0.1888, 0.2101, 0.5807], ["N", "2i", 0.23, 0.6487, 0.5347], ["N", "2i", 0.3368, 0.3111, 0.7703], ["N", "2i", 0.4788, 0.2436, 0.456], ["H", "2i", 0.0661, 0.2617, 0.8083], ["H", "2i", 0.078, 0.1805, 0.6311], ["H", "2i", 0.1167, 0.6257, 0.584], ["H", "2i", 0.1259, 0.1877, 0.0405], ["H", "2i", 0.166, 0.4356, 0.895], ["H", "2i", 0.2352, 0.608, 0.4427], ["H", "2i", 0.2378, 0.0457, 0.9335], ["H", "2i", 0.2549, 0.9056, 0.7236], ["H", "2i", 0.2714, 0.6908, 0.7825], ["H", "2i", 0.3457, 0.7351, 0.0022], ["H", "2i", 0.3855, 0.6517, 0.2313], ["H", "2i", 0.4483, 0.9049, 0.0944], ["H", "2i", 0.4666, 0.8246, 0.7736], ["H", "2i", 0.5009, 0.5107, 0.1283], ["Cl", "2i", 0.1129, 0.4151, 0.2813], ["Cl", "2i", 0.1791, 0.9466, 0.2834]], "relaxed_in": "r²SCAN+rVV10", "starting_structure": "a measured one from the Crystallography Open Database"}, "values": {"refractive_index_at_long_wavelengths": 1.65, "electronic_permittivity": 2.71, "refractive_index_at_589_nm": 1.67, "refractive_index_at_589_nm_by_polarisation": {"at 25° from b": 1.57, "at 43° from a": 1.7, "at 49° from c": 1.72}, "birefringence_at_long_wavelengths": 0.141, "birefringence_at_589_nm": 0.151, "abbe_number": 45, "onset_of_direct_absorption_at_1_per_μm_eV": 5.79, "onset_above_band_gap_eV": 0.03, "onset_of_direct_absorption_at_10_per_μm_eV": 5.83, "direct_absorption_at_589_nm_per_μm": 0, "efficiency_of_an_ideal_solar_cell_0.5_μm_thick_by_direct_absorption_percent": 0.0}, "ground_state": {"method": "r²SCAN+rVV10", "program": "dft", "energy_above_hull_meV_per_atom": 228, "magnetic_order": "none"}, "notes_on_the_results": {"notes": ["Every transition is moved up by 1.08 eV, which makes the least direct gap 5.79 eV, as in HSE06. The band gap in HSE06 is 5.76 eV, and without phonons nothing is absorbed between the two.", "The transition across r²SCAN+rVV10's least direct gap, at the zone-boundary point k = (−0.5, 0.5, 0.5), is forbidden or nearly so: its Kane energy 2|p|²/m is under 0.01 eV. The first transition at that point whose mean Kane energy is 1 eV or more lies 0.42 eV higher. But absorption is strong just above that gap, so the transition across the least direct gap doesn't describe the edge.", "Some polarisation reaches 1 per μm at 5.79 eV, and at 5.90 eV all of them do, a spread of 0.10 eV. The first polarisation lies at 25° from c and the last at 36° from b, 88° apart.", "Up to 13 eV, the mean ε₂, smoothed by 0.1 eV, has peaks of 2.7 at 6.3 eV, 1.4 at 6.9 eV, 2.1 at 9.4 eV and 3.1 at 11.9 eV.", "The remaining notes are on the crystal's structure and ground state.", "Its volume ends 5% smaller than in the measured structure from which it began. The calculation leaves out thermal and zero-point expansion."]}, "run_times": {"this_property": ["HSE06 single point with band energies (60 atoms, 8 k-points, bands at 4 k-points): 26 s on 16 vCPUs (AMD EPYC).", "r²SCAN+rVV10 single point with independent-particle optics (60 atoms, 36 k-points, 245 bands, k·p interpolation between the k-points): 33 s on 16 vCPUs (AMD EPYC).", "r²SCAN+rVV10 single point with independent-particle optics (60 atoms, 36 k-points, 1 k-point for the optics, 98 empty bands): 31 s on 16 vCPUs (AMD EPYC).", "Together these used 24 vCPU-minutes."]}}